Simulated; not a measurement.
{"formula": "Mn2CuGa4", "space_group": "I4/mmm", "property": "orbital make-up of the electronic states", "method": {"name": "r²SCAN, with Löwdin's projections of the states", "program": "our DFT code", "known_error": "In our tests on 61 crystals, our DFT code and VASP agreed within 0.05 eV on a centre and 1 point on a share nine times in ten, but another choice of orbitals often changes a share by 10 to 60% of itself, and typically moves a centre by 0.1 eV, or by 0.3 for an early metal's d and 0.7 for a metal's p."}, "notes": ["Our DFT code projects the states on free atoms' orbitals, made orthogonal by Löwdin's method, and our own script averages over energy, so counts and shares are approximate.", "A shell's centre is the mean energy of the middle 80% of its filled states, over all its element's atoms, and its marks are the means around their 10% and 90% points. Its count includes its share of the bonds, so a formally empty shell has one too.", "Energies are from the Fermi level, and states are counted down to −12 eV, or −17 for Ga 4s and Ga 4p. A shell may have gaps between its marks, so its centre is a mean and needn't be a level. Weight in a distant band can pull a mark far out, and the centre too.", "Densities of states are of both spins, and are converged to about 5%, except beside narrow peaks and in dips. Those at the Fermi level are averaged over about 0.1 eV, so beside a steep edge they take in its tail.", "The rest of the states lies in shells that aren't named, such as most elements' outer s, or in no orbital, as between the atoms. Most metals' empty p shells aren't projected on, so their neighbours' counts and shares take in part of that weight.", "The remaining notes are on the crystal's structure and ground state.", "r²SCAN can give a metal moments that are too large, or that the real one lacks, and can choose the wrong order."], "caution": "The crystal's structure or ground state is in some doubt; see the notes after the results.", "values": {"filled_shells": {"Mn 3d": {"electrons_per_atom": 5.8, "centre_eV": -2.7, "lower_mark_eV": -4.6, "upper_mark_eV": -0.8}, "Cu 3d": {"electrons_per_atom": 9.7, "centre_eV": -3.72, "lower_mark_eV": -4.8, "upper_mark_eV": -2.6}, "Ga 4s": {"electrons_per_atom": 1.2, "centre_eV": -7.03, "lower_mark_eV": -10.0, "upper_mark_eV": -2.5}, "Ga 4p": {"electrons_per_atom": 2.3, "centre_eV": -3.85, "lower_mark_eV": -8.4, "upper_mark_eV": -0.8}}, "states_at_the_fermi_level_per_eV_per_atom": 0.32, "mean_states_per_eV_per_atom_in_ranges_from_the_fermi_level": {"−1.5 to 0 eV": 0.44, "−0.3 to 0 eV": 0.41, "0 to 0.3 eV": 0.31, "0 to 1.5 eV": 0.45}, "shares_at_the_fermi_level_percent": {"Mn 3d": 45, "Ga 4p": 37, "Ga 4s": 9, "Cu 3d": 3, "the rest": 7}, "states_at_the_fermi_level_per_eV_per_atom_of_its_element": {"Mn 3d": 0.51, "Cu 3d": 0.067, "Ga 4s": 0.05, "Ga 4p": 0.21}}, "structure": {"cell": {"a": 6.068, "c": 5.704}, "sites": [["Mn", "4c", 0, 0.5, 0], ["Cu", "2a", 0, 0, 0], ["Ga", "8f", 0.25, 0.25, 0.25]], "relaxed_in": "r²SCAN", "starting_structure": "a calculated one from the Alexandria database"}, "ground_state": {"method": "r²SCAN", "program": "our DFT code", "energy_above_hull_meV_per_atom": 79, "magnetic_order": "ferromagnetic", "kind_of_order_is_decided_in_this_method": false}, "notes_on_the_results": {"notes": ["Within 1.5 eV of the Fermi level the density of states, per eV and atom and averaged over about 0.1 eV, is highest (0.64) at the upper end of that range. Within 1.5 eV of the Fermi level it is lowest (0.29) at +0.10 eV.", "The remaining notes are on the crystal's structure and ground state.", "The magnetic order is undecided, since the lowest states are too close to rank with confidence."]}, "run_times": {"this_property": ["Our DFT code, r²SCAN single point with density of states (7 atoms, 9×9×9 k-mesh, 16×16×16 k-mesh for the density of states, spin-polarised): 29 s on 16 vCPUs (AMD EPYC)."]}}